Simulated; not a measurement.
{"formula": "CuAlBr4", "space_group": "P-42c", "property": "refractive index and optical absorption", "method": {"name": "r²SCAN+rVV10 by independent particles, moved to HSE06's gap, without excitons, local fields, phonons or spin–orbit coupling", "program": "dft", "known_error": "In our tests on 54 crystals with direct gaps over 1.2 eV, it missed the refractive index measured below the gap by 3% on average, while Abbe numbers were about a quarter too high, and absorption near the edge was often only half the measured."}, "notes": ["The onsets share the error of HSE06's gap. In our tests on 80 compounds of Cu or Ag, HSE06 missed the measured gap by 0.35 eV on average, and was usually too narrow.", "The remaining notes are on the crystal's structure and ground state.", "r²SCAN+rVV10 puts Cu's and Ag's filled d levels too high, so such a compound's gap is typically 1 to 2 eV too narrow, and can close."], "structure": {"cell": {"a": 5.62, "c": 10.561}, "sites": [["Cu", "2e", 0, 0, 0], ["Al", "2b", 0.5, 0, 0.25], ["Br", "8n", 0.2478, 0.265, 0.6267]], "relaxed_in": "r²SCAN+rVV10", "starting_structure": "a measured one from the Crystallography Open Database"}, "values": {"refractive_index_at_long_wavelengths": 1.86, "electronic_permittivity": 3.46, "refractive_index_at_589_nm": 1.9, "refractive_index_at_589_nm_by_polarisation": {"across c": 1.89, "along c": 1.9}, "birefringence_at_long_wavelengths": 0.009, "birefringence_at_589_nm": 0.012, "abbe_number": 32, "onset_of_direct_absorption_at_1_per_μm_eV": 4.18, "onset_above_band_gap_eV": 0.18, "onset_of_direct_absorption_at_10_per_μm_eV": 5.26, "direct_absorption_at_589_nm_per_μm": 0, "efficiency_of_an_ideal_solar_cell_0.5_μm_thick_by_direct_absorption_percent": 0.0}, "ground_state": {"method": "r²SCAN+rVV10", "program": "dft", "energy_above_hull_meV_per_atom": 0, "magnetic_order": "none"}, "notes_on_the_results": {"notes": ["Every transition is moved up by 1.28 eV, which makes the least direct gap 4.12 eV, as in HSE06. The band gap in HSE06 is 3.99 eV, and without phonons nothing is absorbed between the two.", "The transition across r²SCAN+rVV10's least direct gap, at Γ, is allowed: its Kane energy 2|p|²/m is 1.8 eV, as a mean over polarisations (1.6 across c and 2.2 along c). That is summed over the 3 transitions within about 0.03 eV of the lowest.", "The polarisations' onsets lie close together: their spread, from where one reaches 1 per μm to where all do, is 0.04 eV.", "Up to 11 eV, the mean ε₂, smoothed, has peaks of 1.9 at 5.9 eV and 6.9 at 9.4 eV.", "The remaining notes are on the crystal's structure and ground state.", "An estimate puts this formula's other structure higher. It rests on a stored DFT result in the DFT code's r²SCAN, shifted by a fit to the scale of the DFT code's r²SCAN+rVV10. Only the shift depends on a structure that a learned potential relaxed."]}, "run_times": {"this_property": ["HSE06 single point with band energies (12 atoms, 32 k-points, bands at 1 k-point): 32 s on 16 vCPUs (AMD EPYC).", "r²SCAN+rVV10 single point with independent-particle optics, 2 runs (12 atoms, 75 k-points): 18 s (1 k-point for the optics, 26 empty bands) and 2.2 min (60 empty bands) on 4 vCPUs (AMD EPYC).", "Together these used 18 vCPU-minutes."]}}